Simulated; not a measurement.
{"defect": "a dangling bond on Si, backed by three Si", "passivant": "F", "place": "0.6 Å into the Si from interface 1, the upper (001) face of Si under HfO₂", "stack": "HfO₂ on Si(001)", "series": ["one dangling bond's passivants (at H111, a dangling bond on Si, backed by three Si) in a stack of HfO₂ on Si(001), by the passivant", "F on the dangling bonds in a stack of HfO₂ on Si(001)"], "model": "The clean cell has 237 atoms and is 10.9 × 10.9 Å in the plane. It repeats 17 Å of Si and 14 Å of amorphous HfO₂, with no vacuum. The cell is a periodic stack of 17 Å of Si(001), at its own r²SCAN lattice in the plane, and 14 Å of amorphous HfO₂, of about 10.0 g/cm³. The channel's two faces have 24 Si–O and 4 Si–H bonds, and 2 Si–Si between their own atoms. The film has just enough oxygen to close every shell. The learned potentials NEP89 and PET-MAD melted the film and cooled it over about 160 ps, with restraints that kept the faces' chosen bonds, the layers and a small dipole, and kept it from crystallising. It was chosen from several such quenches for a clean gap and a weak field in the channel, in r²SCAN. r²SCAN made and undid 24 defects in it, to let it settle, and relaxed its atoms and its period. A real interface has many local structures, and this is only one model.", "method": "Plane-wave PAW DFT in our DFT code, with waves that fade out about a cutoff of 510 eV and end at 561, the one k-point (¼, ¼, ¼) and 0.01 eV of Gaussian smearing. The meta-GGA r²SCAN and the screened hybrid HSE06 each relaxed all the atoms, at a fixed lattice. The learned potential PET-MAD, which knows no charge, relaxed 12 starts of the bare defect and 40 with the passivant, and proposed their forms. Rough neutral single points, and then the relaxed states' orbitals, suggested which charges could be stable with the Fermi level between about -1.6 and 2.7 eV on HSE06's scale below. No charge past ±4 was tried, nor past ±2 in a cell that differs from the clean one only by an O atom or an added H. r²SCAN relaxed the likeliest forms, and any that were built by rule, with the charge +1, 0 or −1 when bare and 0 with the passivant. In each charge that the passivated one held, it also relaxed any new form among the lowest two that another learned potential found from those forms and 32 or more distortions. For the passivated defect that search had two rounds, whose starts and forms are counted together, repeats included. The second had more and other distortions, and handed up to twice as many forms to r²SCAN. HSE06 relaxed the lowest of them, and further starts. Each charge's lowest state was then solved again with a free spin and a search for lower electronic states. A charge counts only if it stays at the defect, and its periodic images are removed by this study's own solution of Komsa and Pasquarello's model for layered dielectrics. The single points are only of the charges that HSE06 holds. So small a cell can't show a shallow level. A layer's band edges are calculated apart, in the same functional on a k-mesh, and lined up by the potential at its inner atoms. They are the bulk material's, and lack a thin layer's confinement, though a monolayer's are those of the lone sheet. A crystal's have r²SCAN's shift from spin–orbit coupling, which nothing else has, and a glass's lie in the tails of its bands. No energy has vibrations or temperature.", "known_errors": "Against 10 measured activation energies of H₂'s reaction with dangling bonds and of the H's loss, with zero-point terms, HSE06 was 0.35 eV off on average (16% of their size). That missed our marks, but beat predicting no change between like cases. The others' mean misses were: HISS 0.36 eV (17%), r²SCAN 0.39 eV (18%). At the Si and Ge of a channel, its barriers counted from H₂ in the gas were on average 0.33 eV too low (21%), and its energies to free an H atom 0.48 eV too high (18%). Some of the measured barriers count from H₂ dissolved in the oxide, which could move that first error by 0.1 eV (6%) either way. Those are all in Si, SiGe, SiC or SiO₂, and no other material's, passivant's or step's energy was checked. r²SCAN's anharmonic X–H stretches were on average 2.6% from 12 measured ones, some of them on free surfaces. That failed our check, as it did no better between like cases than predicting no change. Against 10 measured levels of dangling bonds at Si and SiC under SiO₂, HSE06 was 0.58 eV off on average (28% of the gap). That failed our check, as it did no better between like cases than predicting no change. On Si its +1/0 levels were on average 0.31 eV too low (28%), and its 0/−1 levels 0.13 eV too high (12%). On SiC those of a C adatom over a second-layer C, which may not be the measured centre, were 2.01 eV too high (62%). Against 46 measured levels of main-group defects in bulk crystals, placed in the middle of such stacks' channels, HSE06 gave a value for 43, and was 0.13 eV off on average (7% of the gap). That missed our marks, but beat predicting no change between like cases. Against 24 measured levels of transition metals placed likewise, HSE06 was 0.18 eV off on average (13% of the gap). That passed our check. Against 9 measured levels in insulators, which are less surely assigned, HSE06 gave a value for 7, and was 0.54 eV off on average (8% of the insulator's calculated gap), mostly too low. That missed our marks, but beat predicting no change between like cases. Against 36 measured valence offsets at insulators, HSE06 was 0.73 eV off on average (36% of their size), mostly too low. That missed our marks, but beat predicting no change between like cases. HSE06's isotropic hyperfine couplings were a median of 22% from 9 measured ones. That missed our marks, but beat predicting no change between like cases. This stack's HSE06 barrier for holes from Si into amorphous HfO₂, as a mean over its interfaces, is 0.20 eV (8%) under the median of 6 laboratories' measurements, which span 0.6 eV. This stack's HSE06 barrier for electrons from the valence edge of Si into amorphous HfO₂, as a mean over its interfaces, is 0.07 eV (2%) under one laboratory's measurement. A 4×4 k-mesh moved r²SCAN's formation energies of seven defects by up to 0.03 eV (about 1%) in a stack on Si that is 12 Å wide, and a Si vacancy's by 0.18 eV (about 5%) in one of 11 Å. The search for forms had one round unless the method says two, and it can miss a lower one, above all in a glass. After one round, a harder search put some charge over 0.1 eV lower in r²SCAN in 18 of 70 random defects, by 0.55 eV on average (19% of those formation energies) and up to 1.3. After two, a third round did so in 8 of 50 others, by 0.47 eV on average (23% of those formation energies) and up to 1.0. A state with fewer than two unpaired electrons had our DFT code's light search for lower electronic states, and its standard one lowered none of 180 such states. In 139 defects, VASP's r²SCAN levels on the same structures differed by 0.02 eV on average (0.8% of the first layer's HSE06 gap). In 73 cases drawn at random, a wider search from another seed found a passivated form over 0.1 eV lower in r²SCAN for 21, by up to 3.44 eV (74% of its binding energy). In 69 cases, VASP's r²SCAN binding energy on the same structures differed by 0.03 eV on average (0.5%).", "notes": ["The stack was built round an H atom at this site, so a larger passivant may have less room than one that was there as the insulator grew.", "In each charge the search preferred forms in which the passivant stays as a cap on that atom. One with other bonds can be lower.", "The lone interstitial: In HSE06's charge +1 it brings the new bonds Si43–F238 and Si52–F238. In HSE06's charge −1 it brings the new bond Si43–F238.", "Bare: In r²SCAN charge +1 lies 0.39 eV lower, by its relaxation alone, once the defect has moved to a site nearby, which isn't counted here.", "With the passivant: No other charge was run, as no form had an orbital at the defect that could take one in that range. This cell can't show a shallow level.", "With the passivant: The defect may have further levels in its own layer's wider gap, since a charge whose orbital lies in the bands of Si can't be kept on it here."], "conventions": "Edges, levels and orbitals count from each functional's own valence edge of Si, where that layer comes nearest to the bare defect, though a lone interstitial inside that layer counts from the edge at its own place. A built-in field makes that edge vary with depth, which moves any energy that changes the charge. A binding energy is what it takes to remove the passivant, and a reaction energy is negative where passivation gives energy off. An energy at an edge or at mid-gap has the Fermi level there in Si, and each defect in its lowest held charge. Atoms keep their numbers in the clean stack, added ones follow those, and z runs across the layers. Each near atom is at its periodic image nearest the defect, so a bond may cross the cell's edge. An IAO charge is an atom's charge in our DFT code's intrinsic atomic orbitals.", "band_edges_eV": {"HSE06": {"Si": {"valence": 0.0, "conduction": 1.13}, "amorphous HfO₂": {"valence": -2.18, "conduction": 3.38}}, "HISS": {"Si": {"valence": 0.0, "conduction": 1.41}, "amorphous HfO₂": {"valence": -2.5, "conduction": 3.86}}, "TASK": {"Si": {"valence": 0.0, "conduction": 1.0}, "amorphous HfO₂": {"valence": -1.91, "conduction": 3.41}}, "r²SCAN": {"Si": {"valence": 0.0, "conduction": 0.76}, "amorphous HfO₂": {"valence": -1.67, "conduction": 2.78}}, "G₀W₀ from HSE06, in the bulk crystal, on HSE06's scale, with no like correction to the defect's levels": {"known_error": "G₀W₀'s edges aren't shown to be better than the hybrids'. It has no vertex terms or vibrations, its gap of Si is 1.41 eV, or 26% over the 1.12 measured at room temperature, and a start from r²SCAN made seven crystals' gaps 6 to 15% narrower.", "Si": {"valence": -0.55, "conduction": 0.86}}}, "binding_energy_eV": {"against a free F atom": {"with both in charge 0": {"HSE06": 5.33, "HISS": 5.44, "r²SCAN": 5.46}, "at the valence edge": {"HSE06": 5.28, "HISS": 5.27, "r²SCAN": 5.46}, "at mid-gap": {"HSE06": 5.33, "HISS": 5.44, "r²SCAN": 5.46}, "at the conduction edge": {"HSE06": 5.05, "HISS": 5.22, "r²SCAN": 5.33}}, "against interstitial F, as found at one place 7.9 Å into the Si": {"at the valence edge, where HSE06 gives that the charge +1": {"HSE06": 2.05, "r²SCAN": 2.27}, "at mid-gap, where HSE06 gives that the charge +1": {"HSE06": 2.67, "r²SCAN": 2.65}, "at the conduction edge, where HSE06 gives that the charge −1": {"HSE06": 2.45, "r²SCAN": 2.62}}}, "reaction_energy_at_mid-gap_eV": {"exchanging atoms with F₂ molecules": {"HSE06": -4.55, "HISS": -4.79, "r²SCAN": -4.61}, "from HF, giving off 1/2 H₂": {"HSE06": -1.64, "HISS": -1.75, "r²SCAN": -1.79}}, "effect on the gap of Si": {"bare, it has a deep level in the gap; with the passivant, it is neutral across the gap": ["HSE06", "HISS", "r²SCAN"]}, "lowest_held_charges_as_the_Fermi_level_rises_through_that_gap": {"bare": {"HSE06": ["+1", "0", "−1"], "HISS": ["+1", "0", "−1"], "TASK": ["0", "−1"], "r²SCAN": ["0", "−1"]}, "passivated": {"HSE06": ["0"], "HISS": ["0"], "r²SCAN": ["0"]}}, "charge_transition_levels_eV": {"bare": {"+1/0": {"HSE06": 0.05, "HISS": 0.17, "TASK": -0.21, "r²SCAN": -0.2}, "0/−1": {"HSE06": 0.85, "HISS": 1.19, "TASK": 0.73, "r²SCAN": 0.62}}, "passivated": "No deep level was found."}, "agreement_of_the_functionals": {"spread_of_the_binding_energy_at_mid-gap": "0.13 eV, or 2% of HSE06's binding energy", "all_give_the_reaction_with_the_elements_one_sign": true, "all_give_one_effect_on_the_gap": true}, "bare_at_mid-gap_in_HSE06": [{"charge": "0", "net_spin_moment_mu_B": 1, "atoms": [{"atom": "Si100", "bonds_angstrom": {"Si91": 2.335, "Si92": 2.346, "Si99": 2.398}, "bond_angles_degrees": [109.0, 109.1, 112.7], "iao_charge": -0.06, "iao_charge_in_the_clean_stack": 0.05}], "largest_move_of_a_host_atom_angstrom": {"within 5 Å": 0.07, "beyond": 0.04}, "hirshfeld_spins": {"Si100": 0.55}, "hyperfine_couplings_MHz": [{"atom": "Si100", "isotope": "Si-29", "isotropic": -261.6, "principal_values": [-398.8, -193.5, -192.5]}, {"atom": "Si83", "isotope": "Si-29", "isotropic": -50.0, "principal_values": [-55.9, -47.8, -46.2]}, {"atom": "Si84", "isotope": "Si-29", "isotropic": -47.3, "principal_values": [-51.9, -46.0, -44.1]}, {"atom": "Si99", "isotope": "Si-29", "isotropic": -8.1, "principal_values": [-16.4, -4.9, -3.0]}], "localised_orbitals": [{"eV": -0.22, "spin": "up", "filling": 1.0, "share_on_the_near_atoms": 0.42, "largest_shares": {"Si100": 0.2, "Si83": 0.03}}, {"eV": 1.2, "spin": "down", "filling": 0.0, "share_on_the_near_atoms": 0.69, "largest_shares": {"Si100": 0.35, "Si99": 0.05}}], "included_correction_for_periodic_images_eV": 0.0}], "passivated_in_HSE06": [{"charge": "0", "net_spin_moment_mu_B": 0, "atoms": [{"atom": "F238", "bonds_angstrom": {"Si100": 1.614}, "iao_charge": -0.53}, {"atom": "Si100", "bonds_angstrom": {"F238": 1.614, "Si91": 2.344, "Si92": 2.372, "Si99": 2.402}, "bond_angles_degrees": [101.8, 104.3, 108.7, 111.3, 112.1, 118.0], "iao_charge": 0.57, "iao_charge_in_the_clean_stack": 0.05}], "new_bonds_angstrom": {"Si100–F238": 1.61}, "largest_move_of_a_host_atom_angstrom": {"within 5 Å": 0.1, "beyond": 0.03}, "included_correction_for_periodic_images_eV": 0.0, "near_atoms_angstrom": {"F238": [0.02, 0.25, 0.77], "Si100": [-0.02, -0.25, -0.77], "Si91": [-0.83, 1.59, -1.97], "Si99": [-1.64, -2.02, -0.67], "Si92": [1.99, -1.11, -1.7], "O192": [2.04, 0.05, 2.27], "O110": [-1.97, -2.43, 0.85], "O164": [-0.24, 2.51, 2.25], "Hf224": [1.76, 2.16, 2.38], "O112": [3.06, 2.07, 0.62], "Si97": [-2.5, 2.76, -0.79], "Si96": [-3.38, -1.07, -1.96], "Si83": [-2.16, 0.3, -3.41], "Si84": [0.7, -2.41, -3.25], "O157": [-2.69, 0.92, 2.98], "Hf182": [1.42, -1.21, 3.81], "Si89": [-0.63, -3.77, -1.85], "O210": [-0.4, -0.18, 4.25], "Hf168": [-1.06, 1.75, 4.14]}}], "run_times": ["r²SCAN relaxation in our DFT code, 36 runs (236 to 238 atoms): 114 to 1,462 s each on 16 vCPUs (AMD EPYC, AMD EPYC 9755, AMD EPYC 9R45, Intel Xeon, Intel Xeon 6975P-C, Intel Xeon Platinum 8259CL, Intel Xeon Platinum 8488C).", "search of the defect's forms with the learned potential PET-MAD, 5 runs (236 to 238 atoms): 147 to 407 s each on 16 vCPUs (AMD EPYC).", "r²SCAN single point with a search for lower states in our DFT code, 7 runs (236 to 238 atoms): 243 to 1,104 s each on 16 vCPUs (AMD EPYC, AMD EPYC 9755, Intel Xeon Platinum 8259CL).", "r²SCAN rough single points on the proposed forms in our DFT code, 7 runs (236 to 238 atoms): 102 to 406 s each on 16 vCPUs (AMD EPYC, Intel Xeon, Intel Xeon 6975P-C).", "HSE06 relaxation in our DFT code (237 atoms): 712 s on 16 vCPUs (AMD EPYC).", "HSE06 single point with a search for lower states in our DFT code (237 atoms): 1,194 s on 32 vCPUs (AMD EPYC).", "HSE06 relaxation in our DFT code, 3 runs (236 atoms): 21 to 43 s each on one H200.", "HSE06 single point with a search for lower states in our DFT code, 3 runs (236 atoms): 56 to 67 s each on one H200.", "HISS single point with a search for lower states in our DFT code, 3 runs (236 atoms): 71 to 94 s each on one H200.", "HISS single point with a search for lower states in our DFT code (237 atoms): 1,365 s on 32 vCPUs (AMD EPYC).", "TASK single point with a search for lower states in our DFT code, 4 runs (236 to 237 atoms): 240 to 471 s each on 16 vCPUs (AMD EPYC).", "relaxations with a learned potential, and not DFT, 6 runs (237 to 238 atoms): 6 to 12 s each on one shared H100.", "r²SCAN relaxation in our DFT code (237 atoms): 15 s on one H100.", "HSE06 relaxation in our DFT code, 5 runs (237 to 238 atoms): 18 to 85 s each on one H100.", "HSE06 single point with a search for lower states in our DFT code, 4 runs (237 to 238 atoms): 59 to 63 s each on one H100.", "HISS single point with a search for lower states in our DFT code (237 atoms): 79 s on one H100."]}